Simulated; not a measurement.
{"series": "recombinative desorption, as the reaction changes (crystal: Si; face: (001)-2×1; cover of the other sites: H; site: the two atoms of one dimer; site's atoms: Si and C)", "what_changes": "the reaction", "about": "These values are gathered from the members' own records, and the series may have further members that aren't given here. A pair of members is compared in the methods that have both. The methods disagree on it if two put it in opposite orders, each by more than any stated margin, and it's otherwise too close to tell if one is within that margin. Signs are counted likewise. A percentage is null where the mean size is within the margin. Agreement between methods doesn't show that they're right.", "quantities": [{"quantity": "the barrier from the lowest earlier minimum on the surface to the saddle, in eV", "methods_and_checks": ["Plane-wave PAW DFT on slabs in the DFT code, with no zero-point terms. A learned potential proposed the structures, r²SCAN+rVV10 converged them, and any other method is a single point on those. This sort of step missed our check against measurements. Against 6 measured barriers to the desorption of H₂ from Si, Ge and diamond, and of HCl and HBr from Ge, with zero-point terms added and the lowest of our mechanisms for each, r²SCAN+rVV10 was off by 0.33 eV on average (15% of their mean size), and too high in 4. On the same structures the error was 0.34 eV (15%) in HSE06-D3(BJ), 0.43 eV (19%) in rev-vdW-DF2, 0.49 eV (21%) in RPBE. Of 8 differences over 0.3 eV between those cases, r²SCAN+rVV10 had the right sign in 8, and was off by 0.63 eV (39%) on average. Most of the references rest on desorption peaks with an assumed prefactor, and are uncertain by about 15%. The largest misses, on diamond, are each for one mechanism. RPBE has no dispersion term, so can put a state that dispersion binds, as it does a large adsorbed molecule, far too high. The methods' agreement is therefore also counted without it. A value “on a cluster” is a hybrid's on the slab, corrected to the named method on a cluster that is cut from it, and so isn't independent of that hybrid's."], "members": [{"member": "Cl* + H* → HCl(g), at the two atoms of one dimer (Si–Cl and C–H)", "note": "Its own record lists a doubt.", "r²SCAN+rVV10": 2.93, "CCSD(T) on a cluster": 3.16, "HSE06-D3(BJ)": 2.98, "rev-vdW-DF2": 2.72, "RPBE": 2.68, "ωB97M-V": 3.22}, {"member": "H* + H* → H₂(g), at the two atoms of one dimer (Si–H and C–H)", "r²SCAN+rVV10": 3.03, "CCSD(T) on a cluster": 3.28, "HSE06-D3(BJ)": 3.05, "rev-vdW-DF2": 2.91, "RPBE": 2.93, "ωB97M-V": 3.28}], "agreement": {"margin": 0.03, "all methods but CCSD(T) on a cluster and RPBE": {"on_each_member's_sign": {"agree": 2, "disagree": 0}, "on_each_pair's_order": {"agree": 1, "disagree": 0}}, "all methods": {"on_each_member's_sign": {"agree": 2, "disagree": 0}, "on_each_pair's_order": {"agree": 1, "disagree": 0}}, "HSE06-D3(BJ) against r²SCAN+rVV10": {"on_each_member's_sign": {"agree": 2, "disagree": 0}, "on_each_pair's_order": {"agree": 1, "disagree": 0}, "mean_difference": 0.035, "mean_absolute_difference_as_percent_of_the_mean_size": 1.2, "mean_absolute_difference_in_changes_between_members_as_percent_of_their_mean_size": 30.0}, "rev-vdW-DF2 against r²SCAN+rVV10": {"on_each_member's_sign": {"agree": 2, "disagree": 0}, "on_each_pair's_order": {"agree": 1, "disagree": 0}, "mean_difference": -0.165, "mean_absolute_difference_as_percent_of_the_mean_size": 5.5, "mean_absolute_difference_in_changes_between_members_as_percent_of_their_mean_size": 90.0}, "ωB97M-V against r²SCAN+rVV10": {"on_each_member's_sign": {"agree": 2, "disagree": 0}, "on_each_pair's_order": {"agree": 1, "disagree": 0}, "mean_difference": 0.27, "mean_absolute_difference_as_percent_of_the_mean_size": 9.1, "mean_absolute_difference_in_changes_between_members_as_percent_of_their_mean_size": 40.0}, "CCSD(T) on a cluster against r²SCAN+rVV10": {"on_each_member's_sign": {"agree": 2, "disagree": 0}, "on_each_pair's_order": {"agree": 1, "disagree": 0}, "mean_difference": 0.24, "mean_absolute_difference_as_percent_of_the_mean_size": 8.1, "mean_absolute_difference_in_changes_between_members_as_percent_of_their_mean_size": 20.0}, "RPBE against r²SCAN+rVV10": {"on_each_member's_sign": {"agree": 2, "disagree": 0}, "on_each_pair's_order": {"agree": 1, "disagree": 0}, "mean_difference": -0.175, "mean_absolute_difference_as_percent_of_the_mean_size": 5.9, "mean_absolute_difference_in_changes_between_members_as_percent_of_their_mean_size": 150.0}}}, {"quantity": "the largest rise on the whole way from the reactants to the products, any desorption included, in eV", "methods_and_checks": ["Plane-wave PAW DFT on slabs in the DFT code, with no zero-point terms. A learned potential proposed the structures, r²SCAN+rVV10 converged them, and any other method is a single point on those. This sort of step missed our check against measurements. Against 6 measured barriers to the desorption of H₂ from Si, Ge and diamond, and of HCl and HBr from Ge, with zero-point terms added and the lowest of our mechanisms for each, r²SCAN+rVV10 was off by 0.33 eV on average (15% of their mean size), and too high in 4. On the same structures the error was 0.34 eV (15%) in HSE06-D3(BJ), 0.43 eV (19%) in rev-vdW-DF2, 0.49 eV (21%) in RPBE. Of 8 differences over 0.3 eV between those cases, r²SCAN+rVV10 had the right sign in 8, and was off by 0.63 eV (39%) on average. Most of the references rest on desorption peaks with an assumed prefactor, and are uncertain by about 15%. The largest misses, on diamond, are each for one mechanism. RPBE has no dispersion term, so can put a state that dispersion binds, as it does a large adsorbed molecule, far too high. The methods' agreement is therefore also counted without it. A value “on a cluster” is a hybrid's on the slab, corrected to the named method on a cluster that is cut from it, and so isn't independent of that hybrid's."], "members": [{"member": "Cl* + H* → HCl(g), at the two atoms of one dimer (Si–Cl and C–H)", "note": "Its own record lists a doubt.", "r²SCAN+rVV10": 3.21, "CCSD(T) on a cluster": 3.16, "HSE06-D3(BJ)": 3.29, "rev-vdW-DF2": 3.0, "RPBE": 2.7, "ωB97M-V": 3.34}, {"member": "H* + H* → H₂(g), at the two atoms of one dimer (Si–H and C–H)", "r²SCAN+rVV10": 3.03, "CCSD(T) on a cluster": 3.28, "HSE06-D3(BJ)": 3.05, "rev-vdW-DF2": 2.91, "RPBE": 2.93, "ωB97M-V": 3.28}], "agreement": {"margin": 0.03, "all methods but CCSD(T) on a cluster and RPBE": {"on_each_member's_sign": {"agree": 2, "disagree": 0}, "on_each_pair's_order": {"agree": 1, "disagree": 0}}, "all methods": {"on_each_member's_sign": {"agree": 2, "disagree": 0}, "on_each_pair's_order": {"agree": 0, "disagree": 1}}, "HSE06-D3(BJ) against r²SCAN+rVV10": {"on_each_member's_sign": {"agree": 2, "disagree": 0}, "on_each_pair's_order": {"agree": 1, "disagree": 0}, "mean_difference": 0.05, "mean_absolute_difference_as_percent_of_the_mean_size": 1.6, "mean_absolute_difference_in_changes_between_members_as_percent_of_their_mean_size": 33.3}, "rev-vdW-DF2 against r²SCAN+rVV10": {"on_each_member's_sign": {"agree": 2, "disagree": 0}, "on_each_pair's_order": {"agree": 1, "disagree": 0}, "mean_difference": -0.165, "mean_absolute_difference_as_percent_of_the_mean_size": 5.3, "mean_absolute_difference_in_changes_between_members_as_percent_of_their_mean_size": 50.0}, "ωB97M-V against r²SCAN+rVV10": {"on_each_member's_sign": {"agree": 2, "disagree": 0}, "on_each_pair's_order": {"agree": 1, "disagree": 0}, "mean_difference": 0.19, "mean_absolute_difference_as_percent_of_the_mean_size": 6.1, "mean_absolute_difference_in_changes_between_members_as_percent_of_their_mean_size": 66.7}, "CCSD(T) on a cluster against r²SCAN+rVV10": {"on_each_member's_sign": {"agree": 2, "disagree": 0}, "on_each_pair's_order": {"agree": 0, "disagree": 1}, "mean_difference": 0.1, "mean_absolute_difference_as_percent_of_the_mean_size": 4.8, "mean_absolute_difference_in_changes_between_members_as_percent_of_their_mean_size": 166.7}, "RPBE against r²SCAN+rVV10": {"on_each_member's_sign": {"agree": 2, "disagree": 0}, "on_each_pair's_order": {"agree": 0, "disagree": 1}, "mean_difference": -0.305, "mean_absolute_difference_as_percent_of_the_mean_size": 9.8, "mean_absolute_difference_in_changes_between_members_as_percent_of_their_mean_size": 227.8}}}, {"quantity": "the reaction energy, in eV", "methods_and_checks": ["Plane-wave PAW DFT on slabs in the DFT code, with no zero-point terms. A learned potential proposed the structures, r²SCAN+rVV10 converged them, and any other method is a single point on those. This sort of step missed our check against measurements. Against 6 measured barriers to the desorption of H₂ from Si, Ge and diamond, and of HCl and HBr from Ge, with zero-point terms added and the lowest of our mechanisms for each, r²SCAN+rVV10 was off by 0.33 eV on average (15% of their mean size), and too high in 4. On the same structures the error was 0.34 eV (15%) in HSE06-D3(BJ), 0.43 eV (19%) in rev-vdW-DF2, 0.49 eV (21%) in RPBE. Of 8 differences over 0.3 eV between those cases, r²SCAN+rVV10 had the right sign in 8, and was off by 0.63 eV (39%) on average. Most of the references rest on desorption peaks with an assumed prefactor, and are uncertain by about 15%. The largest misses, on diamond, are each for one mechanism. RPBE has no dispersion term, so can put a state that dispersion binds, as it does a large adsorbed molecule, far too high. The methods' agreement is therefore also counted without it. A value “on a cluster” is a hybrid's on the slab, corrected to the named method on a cluster that is cut from it, and so isn't independent of that hybrid's."], "members": [{"member": "Cl* + H* → HCl(g), at the two atoms of one dimer (Si–Cl and C–H)", "note": "Its own record lists a doubt.", "r²SCAN+rVV10": 3.21, "CCSD(T) on a cluster": 3.16, "HSE06-D3(BJ)": 3.29, "rev-vdW-DF2": 3.0, "RPBE": 2.7, "ωB97M-V": 3.34}, {"member": "H* + H* → H₂(g), at the two atoms of one dimer (Si–H and C–H)", "r²SCAN+rVV10": 2.28, "CCSD(T) on a cluster": 2.29, "HSE06-D3(BJ)": 2.39, "rev-vdW-DF2": 2.08, "RPBE": 1.99, "ωB97M-V": 2.45}], "agreement": {"margin": 0.03, "all methods but CCSD(T) on a cluster and RPBE": {"on_each_member's_sign": {"agree": 2, "disagree": 0}, "on_each_pair's_order": {"agree": 1, "disagree": 0}}, "all methods": {"on_each_member's_sign": {"agree": 2, "disagree": 0}, "on_each_pair's_order": {"agree": 1, "disagree": 0}}, "HSE06-D3(BJ) against r²SCAN+rVV10": {"on_each_member's_sign": {"agree": 2, "disagree": 0}, "on_each_pair's_order": {"agree": 1, "disagree": 0}, "mean_difference": 0.095, "mean_absolute_difference_as_percent_of_the_mean_size": 3.5, "mean_absolute_difference_in_changes_between_members_as_percent_of_their_mean_size": 3.2}, "rev-vdW-DF2 against r²SCAN+rVV10": {"on_each_member's_sign": {"agree": 2, "disagree": 0}, "on_each_pair's_order": {"agree": 1, "disagree": 0}, "mean_difference": -0.205, "mean_absolute_difference_as_percent_of_the_mean_size": 7.5, "mean_absolute_difference_in_changes_between_members_as_percent_of_their_mean_size": 1.1}, "ωB97M-V against r²SCAN+rVV10": {"on_each_member's_sign": {"agree": 2, "disagree": 0}, "on_each_pair's_order": {"agree": 1, "disagree": 0}, "mean_difference": 0.15, "mean_absolute_difference_as_percent_of_the_mean_size": 5.5, "mean_absolute_difference_in_changes_between_members_as_percent_of_their_mean_size": 4.3}, "CCSD(T) on a cluster against r²SCAN+rVV10": {"on_each_member's_sign": {"agree": 2, "disagree": 0}, "on_each_pair's_order": {"agree": 1, "disagree": 0}, "mean_difference": -0.02, "mean_absolute_difference_as_percent_of_the_mean_size": 1.1, "mean_absolute_difference_in_changes_between_members_as_percent_of_their_mean_size": 6.5}, "RPBE against r²SCAN+rVV10": {"on_each_member's_sign": {"agree": 2, "disagree": 0}, "on_each_pair's_order": {"agree": 1, "disagree": 0}, "mean_difference": -0.4, "mean_absolute_difference_as_percent_of_the_mean_size": 14.6, "mean_absolute_difference_in_changes_between_members_as_percent_of_their_mean_size": 23.7}}}]}